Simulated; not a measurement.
{"formula": "Ca2Ir3Al9", "space_group": "Cmcm", "property": "Bader charges", "method": {"name": "r²SCAN, with Bader's analysis of the density", "program": "our DFT code", "known_error": "In our tests on over 100 crystals, our DFT code's and VASP's mean charges of an element differed by 0.01 e in the median, and by about 0.3 e at most, in perchlorates, where our DFT code's match a calculation with all the electrons."}, "notes": ["Sites are numbered by element in the order of the structure's list, and are given only where an element's atoms differ by 0.05 e or more.", "A Bader charge is not an oxidation state: in a salt it's usually smaller, and in an alloy it also counts how the atoms share the space.", "Our own script averages the atoms' charges, and gives any maximum of the density on a bond between two like atoms of a non-metal or metalloid to those atoms.", "Electrons between the atoms, as in an electride, count as an atom's unless the density has a maximum there.", "The values leave out spin–orbit coupling."], "values": {"mean_charges_e": {"Ca": 1.31, "Ir": -4.96, "Al": 1.36}, "charges_of_unlike_sites_e": {"Al1": 0.89, "Al2": 1.64, "Al3": 0.96, "Al4": 1.54}, "mean_basin_volumes_Å3": {"Ca": 13.0, "Ir": 39.9, "Al": 10.0}}, "structure": {"cell": {"a": 12.945, "b": 7.586, "c": 9.606}, "sites": [["Ca", "8g", 0.161, 0.167, 0.25], ["Ir", "4a", 0, 0, 0], ["Ir", "8e", 0.3285, 0, 0], ["Al", "4c", 0, 0.8692, 0.25], ["Al", "8f", 0, 0.3345, 0.0438], ["Al", "8g", 0.1056, 0.5588, 0.25], ["Al", "16h", 0.1665, 0.1687, 0.5697]], "relaxed_in": "r²SCAN", "starting_structure": "a measured one from the Crystallography Open Database"}, "ground_state": {"method": "r²SCAN", "program": "our DFT code", "energy_above_hull_meV_per_atom": 0, "magnetic_order": "none"}, "run_times": {"this_property": ["Our DFT code, r²SCAN single point with Bader charges (28 atoms, 192 k-points): 38 s on 16 vCPUs (AMD EPYC)."]}}